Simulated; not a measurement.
{"title": "an adsorbed Ti atom taking Br from the terrace, and leaving as TiBr, on Ti(0001) with 1 Br on the cell's terrace", "sort": "a metal adatom's uptake of a ligand, and its desorption", "process": "chemical etching, by neutral molecules or atoms in a vacuum, with no ions, light or solvent", "equation": "*Ti + *Br → TiBr(g)", "notation": "A star marks an atom or group that is bound to the metal, and (g) one molecule in the gas. The adatom is written with every ligand that touches it, whether or not that also touches the terrace.", "surface": "Ti(0001), with one Ti adatom as *Ti, and 1 further Br on the terrace in each cell (0.8 per nm²). A learned potential relaxed 240 arrangements, and DFT 3 of the lowest that have just those ligands on the adatom, a further Br near it and a whole terrace. The lowest that kept those ligands and the terrace in DFT is used, and another form may be lower.", "series": [{"series": "A metal's adatom takes a ligand from the terrace and desorbs (the element that it takes: Br; the atoms of that element that it already has: 0; its other ligands, which are O atoms: 0; the atoms of that element on the cell's terrace: 1)", "what_changes": "the metal and its face", "here": "Ti on Ti(0001)"}, {"series": "A metal's adatom takes a ligand from the terrace and desorbs (the metal and its face: Ti on Ti(0001); the atoms of that element that it already has: 0; its other ligands, which are O atoms: 0; the atoms of that element on the cell's terrace: 1)", "what_changes": "the element that it takes", "here": "Br"}, {"series": "A metal's adatom takes a ligand from the terrace and desorbs (the metal and its face: Ti on Ti(0001); the element that it takes: Br; its other ligands, which are O atoms: 0; the atoms of that element on the cell's terrace: 1)", "what_changes": "the atoms of that element that it already has", "here": 0}], "method": {"slab": "The slab was cut from the bulk crystal, with 4 atomic layers. The lowest 2 are held at the bulk's places. For this record DFT relaxed all but the 32 held atoms of the slab's 66 (Ti₆₅Br), in a periodic cell of 11.71 by 11.71 Å at 120° (1.19 nm²) that is 22.5 Å high.", "dft": "Plane-wave PAW DFT, with a cutoff of 510 eV (around which the plane waves fade out), a 3×3 mesh of k-points centred on Γ, Gaussian smearing of 0.2 eV and a dipole correction. Each gas is one molecule in a box, at the same cutoff. Structures were converged on r²SCAN+rVV10's own forces, to 0.03 eV/Å unless a doubt says otherwise, by our optimiser, in which a learned potential only chooses the next point. Each energy is then a single point with a search for lower electronic states, magnetic ones included. That search keeps the metal's magnetic order.", "search": "Paths were searched with the potential PET-MAD (PET-MAD-S 1.6, learned from r²SCAN without spin), with D3(BJ) added. From 2 choices of reacting atoms it relaxed 96 poses with the bonds half made, tried to climb from 5 of them to saddles, and drove the bonds from 10 other starts, and found 15 paths, repeats included. The choices were of these sorts: with Br pulled along the terrace; with Br pulled off the terrace. 3 of the lowest paths were then tried in DFT. The record gives the lowest, preferring those without side reactions. Each saddle has a negative curvature in DFT, and was followed down on both sides. A lower path, or another reaction altogether, may exist. Beside those counts, a second search from 25 new starts, with another learned potential, offered DFT one further path. Lastly, a learned potential tried 63 hops, turns and uptakes, in search of a lower route, with any minima that the terrace's symmetry or an exchange of like atoms relates taken as one. That gave none that DFT confirmed as clearly lower.", "zero_point_terms": "They are harmonic, from the vibrations of 10 atoms at and around the reacting bonds, with all the others held.", "warnings": "The optimiser's points go through the program's interface for dynamics, which can warn of a trajectory's energy whenever the search jumps to an unrelated structure. A real change of electronic state at a given structure shows against its single point, and is then listed as a doubt."}, "known_errors": ["This sort of step hasn't been checked against measurements. In a related check of 14 measured bonds of H, O, Cl and I atoms to metals, r²SCAN+rVV10 overbound by a mean 12% (28% in the four with a halogen), where RPBE erred by 5%.", "In 25 such steps whose site and path were searched again, from other seeds and harder, the barrier moved by a mean 0.09 eV (16%). It fell by 0.1 to 0.2 eV in four, and rose by 0.1 to 0.5 eV in six. ", "Energies are electronic ones, extrapolated to no smearing, with no zero-point, thermal or entropy terms and no spin–orbit coupling. They hold for this slab and coverage, and the slab's size wasn't varied for this case.", "The adatom stands for one that a step edge, an ion or earlier etching has supplied, and the cost of making it isn't included. Real metals often etch through a thicker reacted layer, or as dimers and trimers, which weren't calculated."], "doubts": ["The leaving molecule has an open shell, for which semilocal DFT without spin–orbit coupling is less sure. That bears only on the energies to the gas."], "reacting_bonds": {"mechanism_searched": "The adatom binds one more Br, which may also stay bound to the terrace. The path ends at the adsorbed TiBr, if that has a minimum, and the desorption is then given only as an energy.", "bonds_to_form": ["Ti65–Br66"], "bonds_free_to_break_or_stay": ["Ti60–Br66", "Ti64–Br66"]}, "outcome": "One saddle was found on the path. The step's largest rise is from the path's end to the products apart. The barrier's saddle is that of the approach across the terrace, with the new bond's atoms still 3.9 Å apart. At the path's end the new ligand is on 3 terrace atoms.", "values": [{"quantity": "barrier", "definition": "The energy of the saddle less that of the surface before the step.", "eV": {"r²SCAN+rVV10": 0.16, "rev-vdW-DF2": 0.1, "RPBE": 0.13}, "agreement": "The slab's 2 methods with dispersion span 0.06 eV, or 38% of r²SCAN+rVV10's value.", "zero_point_term_to_add_eV": {"r²SCAN+rVV10": 0.0}}, {"quantity": "reverse barrier", "definition": "The energy of the saddle less that of the path's end.", "eV": {"r²SCAN+rVV10": 0.19, "rev-vdW-DF2": 0.1, "RPBE": 0.13}, "agreement": "The slab's 2 methods with dispersion span 0.09 eV, or 47% of r²SCAN+rVV10's value.", "zero_point_term_to_add_eV": {"r²SCAN+rVV10": 0.0}}, {"quantity": "largest rise", "definition": "Each method's own largest rise from one state to a later one, between the reactants and the products, among the states that it calculated. In r²SCAN+rVV10 it's from the path's end to the products apart.", "eV": {"r²SCAN+rVV10": 4.59, "rev-vdW-DF2": 4.95, "RPBE": 3.99}, "agreement": "The slab's 2 methods with dispersion span 0.36 eV, or 8% of r²SCAN+rVV10's value.", "zero_point_term_to_add_eV": {"r²SCAN+rVV10": -0.03}}, {"quantity": "reaction energy", "definition": "The energy of the products apart less that of the surface before the step. It's negative where the step releases energy. The surface after was relaxed from this path's end, and may not be in its lowest form.", "eV": {"r²SCAN+rVV10": 4.56, "rev-vdW-DF2": 4.95, "RPBE": 3.99}, "agreement": "The slab's 2 methods with dispersion agree on the sign, and span 0.39 eV, or 9% of r²SCAN+rVV10's value. RPBE, without dispersion, has the same sign as r²SCAN+rVV10.", "zero_point_term_to_add_eV": {"r²SCAN+rVV10": -0.03}}, {"quantity": "reaction energy before anything leaves", "definition": "The energy of the path's end less that of the surface before the step. The path's end may not be the adsorbed product's lowest form.", "eV": {"r²SCAN+rVV10": -0.03, "rev-vdW-DF2": 0.01, "RPBE": 0.0}, "agreement": "The slab's 2 methods with dispersion lie on both sides of zero, and span 0.04 eV.", "zero_point_term_to_add_eV": {"r²SCAN+rVV10": 0.0}}, {"quantity": "desorption energy of what leaves", "definition": "The energy of the products apart less that of the path's end. It includes the surface's relaxation afterwards, and no barrier to it was searched for. The path's end may not be the adsorbed product's lowest form.", "eV": {"r²SCAN+rVV10": 4.59, "rev-vdW-DF2": 4.94, "RPBE": 3.99}, "agreement": "The slab's 2 methods with dispersion agree on the sign, and span 0.35 eV, or 8% of r²SCAN+rVV10's value. RPBE, without dispersion, has the same sign as r²SCAN+rVV10.", "zero_point_term_to_add_eV": {"r²SCAN+rVV10": -0.03}}], "rate_constants": {"about": "log₁₀ of rates in s⁻¹ over one saddle at one site, by harmonic transition-state theory. Each takes its method's energies, and r²SCAN+rVV10's quantum vibrations of the atoms that the zero-point terms cover, with those under 50 cm⁻¹ raised to that. The spread is that of the methods with dispersion. It isn't the whole error, since tunnelling, other paths, anharmonic motion and the other atoms' entropy are left out. None is given where a barrier is too low for the theory, or from a molecule that the method binds by under 3kT. They haven't been checked against measurements, and aren't rates of growth or etching.", "tables": [{"of": "From the surface before the step over the saddle. The products lie above this saddle, so the whole step can be far slower.", "rates": [{"celsius": 25, "log10_per_second": {"r²SCAN+rVV10": 9.5, "rev-vdW-DF2": 10.5, "RPBE": 10.0}, "spread_in_decades": 1.0}, {"celsius": 250, "log10_per_second": {"r²SCAN+rVV10": 10.7, "rev-vdW-DF2": 11.3, "RPBE": 11.0}, "spread_in_decades": 0.6}, {"celsius": 600, "log10_per_second": {"r²SCAN+rVV10": 11.3, "rev-vdW-DF2": 11.6, "RPBE": 11.5}, "spread_in_decades": 0.3}]}, {"of": "Backwards from the path's end over the saddle.", "rates": [{"celsius": 25, "log10_per_second": {"r²SCAN+rVV10": 9.2, "rev-vdW-DF2": 10.8, "RPBE": 10.2}, "spread_in_decades": 1.6}, {"celsius": 250, "log10_per_second": {"r²SCAN+rVV10": 10.6, "rev-vdW-DF2": 11.5, "RPBE": 11.2}, "spread_in_decades": 0.9}, {"celsius": 600, "log10_per_second": {"r²SCAN+rVV10": 11.3, "rev-vdW-DF2": 11.9, "RPBE": 11.7}, "spread_in_decades": 0.6}]}]}, "notes": ["A separate search found no form of the adsorbed product that lies more than 0.05 eV below the path's end in r²SCAN+rVV10.", "rev-vdW-DF2's values are less sure, since the program warned of the surface before the step, the saddle, the path's end and the surface after the step (unconfirmed state).", "In rev-vdW-DF2 the atoms' moments differ much from r²SCAN+rVV10's in the surface before the step, the saddle, the path's end and the surface after the step.", "In RPBE the atoms' moments differ much from r²SCAN+rVV10's in the surface before the step, the saddle, the path's end and the surface after the step."], "states": {"about": "All of these are r²SCAN+rVV10's, unless a key names another method. An atom's number is its place in the cell, and a bonded neighbour is any atom within about 1.3 times the sum of the covalent radii, which at a saddle can be a mere contact. Energies count from the surface before the step, with any arriving gas far away. An imaginary wavenumber is from DFT's curvature along a direction that the optimiser's model gave, so its size is a lower limit. Bader's charges are left out where their basins were doubtful, and on a slab with covalent bonds between like atoms, where their signs can mislead. Löwdin's are on another scale, and are too positive by the electrons that their orbitals miss, as their mean shows. Atoms' moments are Hirshfeld's. Where a molecule has no bound empty level, its LUMO is a state of its box. A d band's centre is taken from 10 eV below the Fermi level to 5 eV above. The dipole is the whole cell's, and is positive where its positive end is on top.", "in_order": [{"state": "the surface before the step", "is": "a minimum", "energy_eV": 0.0, "lengths_Å": {"Ti65–Br66": 4.54, "Ti60–Br66": 2.66, "Ti64–Br66": 2.65}, "bonded_neighbours_Å": {"Ti60": "Br66 2.66, 9 Ti at 2.79 to 3.03", "Ti64": "Br66 2.65, 9 Ti at 2.79 to 3.09", "Ti65": "Ti54 2.30, Ti53 3.32, Ti49 3.34, Ti50 3.38, Ti59 3.39, Ti58 3.40", "Br66": "Ti64 2.65, Ti60 2.66, Ti59 2.67"}, "loewdin_charges_e": {"Ti60": 0.26, "Ti64": 0.28, "Ti65": 0.23, "Br66": -0.3, "mean of all atoms": 0.17}, "moments_muB": {"cell": 6.4, "Ti60": -1.22, "Ti64": -1.22, "Ti65": 1.56, "Br66": -0.15}, "work_function_eV": 3.68, "d_band_centres_from_the_fermi_level_eV": {"Ti60": 0.94, "Ti64": 0.94, "Ti65": 1.22}, "cell's_moment_by_method_muB": {"r²SCAN+rVV10": 6.4, "rev-vdW-DF2": 13.4, "RPBE": 7.3}, "dipole_e_Å": 0.26}, {"state": "the path's start", "is": "a minimum", "energy_eV": 0.0, "lengths_Å": {"Ti65–Br66": 4.54, "Ti60–Br66": 2.66, "Ti64–Br66": 2.66}}, {"state": "the saddle", "is": "a saddle", "energy_eV": 0.16, "lengths_Å": {"Ti65–Br66": 3.91, "Ti60–Br66": 2.61, "Ti64–Br66": 3.28}, "angles_deg": {"Ti60–Br66–Ti65": 116, "Ti64–Br66–Ti65": 117}, "imaginary_wavenumber_per_cm": 43, "bonded_neighbours_Å": {"Ti60": "Br66 2.61, 9 Ti at 2.74 to 3.20", "Ti64": "9 Ti at 2.80 to 3.05", "Ti65": "Ti54 2.30, Ti53 3.25, Ti58 3.31, Ti49 3.33, Ti59 3.37, Ti55 3.40", "Br66": "Ti60 2.61, Ti59 2.62, Ti55 3.02"}, "loewdin_charges_e": {"Ti60": 0.23, "Ti64": 0.26, "Ti65": 0.24, "Br66": -0.31, "mean of all atoms": 0.17}, "moments_muB": {"cell": 6.58, "Ti60": -1.07, "Ti64": -1.37, "Ti65": 1.53, "Br66": -0.11}, "work_function_eV": 3.67, "dipole_e_Å": 0.27, "other_bonds_since_the_reactants": "Ti55–Br66 formed"}, {"state": "the path's end", "is": "a minimum", "energy_eV": -0.03, "lengths_Å": {"Ti65–Br66": 2.78, "Ti60–Br66": 2.87, "Ti64–Br66": 4.16}, "bonded_neighbours_Å": {"Ti60": "9 Ti at 2.80 to 2.99, Br66 2.87", "Ti64": "9 Ti at 2.75 to 3.04", "Ti65": "Ti54 2.32, Ti55 3.08, Ti59 3.08, Ti50 3.36, Ti58 3.37, Br66 2.78", "Br66": "Ti59 2.71, Ti55 2.71, Ti65 2.78, Ti60 2.87"}, "loewdin_charges_e": {"Ti60": 0.26, "Ti64": 0.2, "Ti65": 0.3, "Br66": -0.3, "mean of all atoms": 0.17}, "moments_muB": {"cell": 6.07, "Ti60": -1.31, "Ti64": -1.49, "Ti65": 1.46, "Br66": -0.09}, "work_function_eV": 3.73, "dipole_e_Å": 0.23, "other_bonds_since_the_reactants": "Ti55–Br66 formed"}, {"state": "the surface after the step", "is": "a minimum", "bonded_neighbours_Å": {"Ti60": "9 Ti at 2.77 to 2.93", "Ti64": "9 Ti at 2.77 to 2.93"}, "loewdin_charges_e": {"Ti60": 0.2, "Ti64": 0.2, "mean of all atoms": 0.18}, "moments_muB": {"cell": 0.58, "Ti60": -1.5, "Ti64": -1.5}, "work_function_eV": 4.06, "cell's_moment_by_method_muB": {"r²SCAN+rVV10": 0.6, "rev-vdW-DF2": 13.9, "RPBE": 1.9}, "dipole_e_Å": 0.01}, {"state": "the leaving gas", "is": "a molecule of TiBr", "lengths_Å": {"Ti65–Br66": 2.4}, "bonded_neighbours_Å": {"Ti65": "Br66 2.40", "Br66": "Ti65 2.40"}, "bader_charges_e": {"Ti65": 0.68, "Br66": -0.68}, "loewdin_charges_e": {"Ti65": 0.55, "Br66": -0.46, "mean of all atoms": 0.05}, "moments_muB": {"molecule": 3.0, "Ti65": 2.97}, "homo_lumo_gap_eV": {"r²SCAN+rVV10": 1.58}}]}, "structures": {"about": "Positions in Å of the reacting groups and the atoms that hold them, with the vacuum along +z. The minima and saddles are r²SCAN+rVV10's. The slab is periodic in its plane, so two bonded atoms may be printed a cell apart.", "the path's start": "Ti49 1.52 0.92 13.01; Ti50 0.09 3.38 13.02; Ti53 4.34 0.93 13.05; Ti54 2.93 3.39 12.57; Ti55 1.47 5.80 13.02; Ti58 5.76 3.39 13.02; Ti59 4.37 5.80 13.09; Ti60 2.88 8.45 13.00; Ti64 5.89 8.48 13.08; Ti65 2.91 3.30 14.88; Br66 4.35 7.61 15.06", "the saddle": "Ti49 1.50 0.92 13.02; Ti50 0.12 3.42 13.04; Ti53 4.32 0.91 13.02; Ti54 2.94 3.37 12.55; Ti55 1.57 5.83 13.15; Ti58 5.77 3.34 13.01; Ti59 4.42 5.73 13.02; Ti60 2.82 8.49 12.93; Ti64 5.80 8.44 13.08; Ti65 3.02 3.26 14.85; Br66 3.53 7.13 15.04", "the path's end": "Ti49 1.51 0.91 13.05; Ti50 0.12 3.38 13.03; Ti53 4.35 0.91 13.05; Ti54 2.93 3.40 12.56; Ti55 1.47 5.80 13.04; Ti58 5.74 3.38 13.03; Ti59 4.39 5.80 13.04; Ti60 2.93 8.40 13.04; Ti64 5.86 8.45 12.98; Ti65 2.93 3.76 14.84; Br66 2.93 6.52 15.20"}, "notes_on_the_results": {"doubts": ["This slab's lowest state is magnetic in r²SCAN+rVV10, and more weakly so in RPBE, which wasn't checked against a measurement."]}, "run_times": ["search for an adatom's site with the learned potential PET-MAD and D3(BJ), 2 runs (66 atoms): 208 to 500 s each on 16 vCPUs (AMD EPYC, Intel Xeon).", "r²SCAN+rVV10 relaxation, with the learned potential PET-MAD choosing the steps, 10 runs (64 to 66 atoms): 498 to 2,325 s each on 32 vCPUs (AMD EPYC, AMD EPYC 9755, Intel Xeon).", "r²SCAN+rVV10 single point, with a search for lower electronic states, 16 runs (64 to 66 atoms): 265 to 1,026 s each on 32 vCPUs (AMD EPYC, AMD EPYC 9755, Intel Xeon).", "r²SCAN+rVV10 relaxations of a molecule in the DFT code, from several shapes and spins (2 atoms): 1,113 s on 8 vCPUs (Intel Xeon).", "search for the step's paths with the learned potential PET-MAD and D3(BJ) (66 atoms): 385 s on 16 vCPUs (AMD EPYC).", "starts for a second search with the learned potential PET-MAD and D3(BJ) (66 atoms): 162 s on 8 vCPUs (AMD EPYC).", "searches for saddles and their ends with a learned potential, and not DFT, 6 runs (66 atoms): 5 to 19 s each on one shared H100.", "single points on a second search's paths with the learned potential PET-MAD and D3(BJ) (66 atoms): 44 s on 4 vCPUs (Intel Xeon).", "r²SCAN+rVV10 search for saddles and their ends in the DFT code, with the learned potential PET-MAD choosing the steps, 3 runs (66 atoms): 2,753 to 7,091 s each on 32 vCPUs (AMD EPYC 9755, Intel Xeon).", "r²SCAN+rVV10 relaxation of a molecule in the DFT code, with the learned potential PET-MAD choosing the steps, 2 runs (2 atoms): 169 to 315 s each on 8 vCPUs (Intel Xeon).", "r²SCAN+rVV10 single point of a molecule in the DFT code, with a search for lower electronic states, 2 runs (2 atoms): 111 to 489 s each on 8 vCPUs (Intel Xeon).", "rev-vdW-DF2 single point of a molecule in the DFT code, with a search for lower electronic states (2 atoms): 63 s on 8 vCPUs (Intel Xeon).", "RPBE single point of a molecule in the DFT code, with a search for lower electronic states (2 atoms): 134 s on 8 vCPUs (Intel Xeon).", "rev-vdW-DF2 single point, with a search for lower electronic states, 2 runs (66 atoms): 505 to 655 s each on 32 vCPUs (AMD EPYC, Intel Xeon).", "RPBE single point, with a search for lower electronic states, 2 runs (66 atoms): 516 to 587 s each on 32 vCPUs (Intel Xeon).", "rev-vdW-DF2 single points on 3 structures in the DFT code, with a search for lower electronic states (66 atoms): 1,384 s on 32 vCPUs (AMD EPYC).", "RPBE single points on 3 structures in the DFT code, with a search for lower electronic states (66 atoms): 991 s on 32 vCPUs (Intel Xeon).", "r²SCAN+rVV10 force constants by finite differences in the DFT code, 4 runs (64 to 66 atoms): 2,648 to 5,385 s each on 32 vCPUs (Intel Xeon).", "r²SCAN+rVV10 force constants by finite differences in the DFT code (2 atoms): 301 s on 8 vCPUs (Intel Xeon).", "relaxations with a learned potential, and not DFT (66 atoms): 1 s on one shared H100.", "r²SCAN+rVV10 rough relaxation of a proposed saddle across its mode in the DFT code, with the learned potential PET-MAD choosing the steps, 2 runs (66 atoms): 739 to 2,236 s each on 32 vCPUs (AMD EPYC 9755)."]}